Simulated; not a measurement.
{"formula": "NaLiPuCl5", "space_group": "C2/c", "property": "refractive index and optical absorption", "method": {"name": "r²SCAN+rVV10 by independent particles, moved to HSE06's gap, without excitons, local fields, phonons or spin–orbit coupling", "program": "dft", "known_error": "We have no test on magnets, and in our tests on 54 other crystals with direct gaps over 1.2 eV, it missed the refractive index measured below the gap by 3% on average."}, "notes": ["Spin–orbit coupling, which is left out, splits a partly filled f shell, and may change the gap and this spectrum markedly.", "The onsets share the error of HSE06's gap. We have no test on such magnets, and in our tests on four magnetic dioxides of actinides HSE06 missed the measured gap by 0.3 eV on average.", "Coordinates of k are in the reciprocal axes of the conventional cell.", "The remaining notes are on the crystal's structure and ground state.", "A partly filled 5f shell has several states in r²SCAN, and a calculation can end in one that is up to 0.1 eV per atom above the lowest, with another gap and another ranking of the magnetic orders.", "r²SCAN puts the filled 5f levels of plutonium too high and the empty ones too low, so the real gap may be much wider than r²SCAN's, as it was by 1.5 to 2 eV in our tests of three dioxides.", "With spin–orbit coupling a gap in r²SCAN+rVV10 is usually too narrow, so it needn't be nearer the real one than the gap without.", "r²SCAN+rVV10 can choose the wrong magnetic order, or give one to a crystal that really has none."], "caution": "Some of these results are doubtful; see the notes after them.", "structure": {"cell": {"a": 8.336, "b": 11.643, "c": 9.644, "beta": 112.76}, "sites": [["Na", "4e", 0, 0.3736, 0.25], ["Li", "4e", 0, 0.6896, 0.25], ["Pu", "4a", 0, 0, 0], ["Cl", "4e", 0, 0.1148, 0.25], ["Cl", "8f", 0.1542, 0.191, 0.6513], ["Cl", "8f", 0.1676, 0.4359, 0.9431]], "relaxed_in": "r²SCAN+rVV10", "starting_structure": "a calculated one from the Alexandria database"}, "values": {"refractive_index_at_long_wavelengths": 1.63, "electronic_permittivity": 2.67, "refractive_index_at_589_nm": 1.65, "refractive_index_at_589_nm_by_polarisation": {"at 12° from c": 1.65, "along b": 1.65, "at 11° from a": 1.66}, "birefringence_at_long_wavelengths": 0.014, "birefringence_at_589_nm": 0.011, "abbe_number": 44, "onset_of_direct_absorption_at_1_per_μm_eV": 3.55, "onset_above_band_gap_eV": 0.04, "onset_of_direct_absorption_at_10_per_μm_eV": 6.19, "direct_absorption_at_589_nm_per_μm": 0, "efficiency_of_an_ideal_solar_cell_0.5_μm_thick_by_direct_absorption_percent": 0.7}, "ground_state": {"method": "r²SCAN+rVV10", "program": "dft", "energy_above_hull_meV_per_atom": 78, "magnetic_order": "ferromagnetic", "kind_of_order_is_decided_in_this_method": false}, "notes_on_the_results": {"notes": ["Every transition is moved up by 2.57 eV, which makes the least direct gap 3.52 eV, as in HSE06. That is also its band gap, to within 0.02 eV.", "The transition across r²SCAN+rVV10's least direct gap, at the zone-boundary point k = (0, 1, 0), is forbidden or nearly so: its Kane energy 2|p|²/m is under 0.01 eV. No transition at that point up to 3.0 eV higher has a mean Kane energy of 1 eV.", "Some polarisation reaches 1 per μm at 3.53 eV, but from 4.30 to 4.46 eV none does, and only at 4.51 eV do they all. The first polarisation lies along c and the last along b, 90° apart. In between, the strongest absorption falls back to 0.02 per μm, at 4.03 eV.", "Up to 11 eV, the mean ε₂, smoothed by 0.1 eV, has peaks of 0.15 at 4.5 eV, 1.1 at 6.7 eV and 3.1 at 10.1 eV.", "The shift exceeds the gap that it corrects, so the strength of the absorption near the edge is uncertain. Where that absorption is strong, the index is uncertain too, even at long wavelengths. In a magnet one shift for all transitions is crude, and those within an ion's own shell, which colour many such crystals, are missing. With Pu, spin–orbit coupling could lower the edge by anything from almost nothing to about 1.2 eV, and no value from this spectrum is corrected for that. If p, d or f levels of Pu form a band edge, spin–orbit coupling mixes them, which can brighten a weak or forbidden transition, though not one that parity forbids, and can shrink the spread between polarisations. r²SCAN+rVV10 misplaces the f levels of Pu, so the transitions from or to them are unreliable.", "A weaker band lies below the main absorption, and the onset at 1 per μm may be either's.", "The remaining notes are on the crystal's structure and ground state.", "The ground state's moments on plutonium are the spins alone, without the orbital moments that spin–orbit coupling brings. The real moments on plutonium, and their order, may be quite different, or they may vanish.", "The magnetic order is undecided, since the lowest states are too close to rank with confidence."]}, "run_times": {"this_property": ["HSE06 single point with band energies, 2 runs (16 atoms, 18 k-points, bands at 4 k-points, spin-polarised): 6.1 to 7.9 min each on 16 vCPUs (Intel Xeon).", "PBEsol+U single point, 2 runs (16 atoms, 9 k-points, spin-polarised): 19 s to 2.2 min each on 4 vCPUs (Intel Xeon).", "PBEsol+U search for the lowest filling of the orbitals (16 atoms, 9 k-points, spin-polarised, light settings): 2.6 min on 4 vCPUs (Intel Xeon).", "r²SCAN+rVV10 single point with independent-particle optics, 2 runs (16 atoms, 128 k-points, spin-polarised): 71 s (1 k-point for the optics, 49 empty bands) and 7.7 min (102 empty bands, k·p interpolation between the k-points) on 16 vCPUs (AMD EPYC).", "Together these used 6.4 vCPU-hours."]}}